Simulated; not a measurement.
{"formula": "SrY(BO3)2", "space_group": "R-3", "property": "a calculation that gave no result", "of": {"calculation": "magnetocrystalline anisotropy", "settings": {"functional": "r2SCAN", "self-consistent": false}}, "method": {"name": "magnetocrystalline anisotropy, for the crystal as relaxed in r²SCAN", "program": "dft"}, "notes": ["The remaining notes are on the crystal's structure and ground state.", "r²SCAN can give a metal moments that are too large, or that the real one lacks, and can choose the wrong order."], "caution": "The crystal's structure or ground state is in some doubt; see the notes after the results.", "structure": {"cell": {"a": 5.124, "c": 17.568}, "sites": [["Sr", "3a", 0, 0, 0], ["Y", "3b", 0, 0, 0.5], ["B", "6c", 0, 0, 0.244], ["O", "18f", 0.0295, 0.2804, 0.2445]], "relaxed_in": "r²SCAN", "starting_structure": "a calculated one from the Alexandria database"}, "ground_state": {"method": "r²SCAN", "program": "dft", "energy_above_hull_meV_per_atom": 117, "magnetic_order": "ferromagnetic", "kind_of_order_is_decided_in_this_method": false}, "notes_on_the_results": {"notes": ["The anisotropy is not settled, since the spins' response to spin–orbit coupling could not be solved.", "The remaining notes are on the crystal's structure and ground state.", "The magnetic order is undecided, since a rougher run with opposed spins, which are slight within the atomic spheres, ended near or below parallel spins and wasn't followed up.", "The crystal's carriers and moments are those of holes in its anions' p bands. A functional without exact exchange spreads such holes too far, and so can a hybrid on the same symmetric structure. A real crystal would probably trap them, on single anions or in bonds between two, and not be a magnetic metal."]}, "run_times": {"this_calculation": ["r²SCAN single point with force-theorem magnetic anisotropy, stopped by an error (10 atoms, 320 k-points, spin-polarised): 24 s on 16 vCPUs (AMD EPYC)."]}}